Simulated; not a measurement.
{"formula": "Sr2NbVO6", "space_group": "C2/m", "property": "electric field gradients and quadrupole couplings", "method": {"name": "r²SCAN+U (U = 1 eV on V)", "program": "dft", "known_error": "In our tests on 74 crystals, none a known magnet or with a U, 83 quadrupole couplings lay typically 10% from the measured ones, but small ones can be far off, and in four salts with nearly degenerate d orbitals Fe's Mössbauer splittings were mostly 1.6 to 3 times too large."}, "notes": ["The gradients are for atoms at rest. Vzz is the tensor's principal value of largest size. A coupling is the size of eQVzz/h, for the isotope's tabulated quadrupole moment Q (Stone, IAEA, INDC(NDS)-0833, 2021). A site's number counts its element's sites in the structure's order.", "The gradients are those of the magnetic state, whose order, uneven filling of the orbitals or slight distortion can give a site a gradient or an asymmetry that the structure's symmetry forbids. Where it makes a site's atoms differ, the largest is given. An NQR line leaves out the hyperfine field of that order, which would split it.", "The remaining notes are on the crystal's structure and ground state.", "The crystal's structure is within 0.1 Å of space group I4/m.", "In our tests on oxides, the gap in r²SCAN with a U missed measured ones by 0.5 eV on average, and was about as often too wide as too narrow.", "r²SCAN+U can choose the wrong magnetic order, or give one to a crystal that really has none."], "caution": "Some of these results are doubtful; see the notes after them.", "structure": {"cell": {"a": 7.921, "b": 7.999, "c": 7.852, "beta": 90.01}, "sites": [["Sr", "8j", 0.2497, 0.2498, 0.2498], ["Nb", "2a", 0, 0, 0], ["Nb", "2d", 0, 0.5, 0.5], ["V", "2b", 0, 0.5, 0], ["V", "2c", 0, 0, 0.5], ["O", "4g", 0, 0.2454, 0], ["O", "4h", 0, 0.249, 0.5], ["O", "4i", 0.0314, 0, 0.7489], ["O", "4i", 0.2508, 0, 0.0313], ["O", "4i", 0.2546, 0, 0.4675], ["O", "4i", 0.4681, 0, 0.7508]], "relaxed_in": "r²SCAN+U (U = 1 eV on V)", "starting_structure": "a calculated one from the Alexandria database"}, "values": {"sites": {"Sr": {"Vzz_1e21_V_per_m2": -2.54, "asymmetry": 0.18, "isotope": "87Sr", "quadrupole_coupling_size_MHz": 18.7, "highest_NQR_line_MHz": 3.11}, "Nb1": {"Vzz_1e21_V_per_m2": -4.37, "asymmetry": 0.33, "Vzz_axis": "along b (towards a neighbouring O)", "isotope": "93Nb", "quadrupole_coupling_size_MHz": 33.8, "highest_NQR_line_MHz": 5.58}, "Nb2": {"Vzz_1e21_V_per_m2": -5.09, "asymmetry": 0.59, "Vzz_axis": "towards a neighbouring O", "isotope": "93Nb", "quadrupole_coupling_size_MHz": 39.4, "highest_NQR_line_MHz": 6.37}, "V1": {"Vzz_1e21_V_per_m2": -8.22, "asymmetry": 0.09, "isotope": "51V", "quadrupole_coupling_size_MHz": 10.3, "highest_NQR_line_MHz": 2.21}, "V2": {"Vzz_1e21_V_per_m2": -8.63, "asymmetry": 0.13, "isotope": "51V", "quadrupole_coupling_size_MHz": 10.9, "highest_NQR_line_MHz": 2.32}, "O1": {"Vzz_1e21_V_per_m2": 0.91, "asymmetry": 0.43, "isotope": "17O", "quadrupole_coupling_size_MHz": 0.562, "highest_NQR_line_MHz": 0.163}, "O2": {"Vzz_1e21_V_per_m2": 1.94, "asymmetry": 0.82, "isotope": "17O", "quadrupole_coupling_size_MHz": 1.2, "highest_NQR_line_MHz": 0.327}, "O3": {"Vzz_1e21_V_per_m2": 1.61, "asymmetry": 0.38, "isotope": "17O", "quadrupole_coupling_size_MHz": 0.997, "highest_NQR_line_MHz": 0.291}, "O4": {"Vzz_1e21_V_per_m2": 1.99, "asymmetry": 0.76, "isotope": "17O", "quadrupole_coupling_size_MHz": 1.23, "highest_NQR_line_MHz": 0.338}, "O5": {"Vzz_1e21_V_per_m2": 1.23, "asymmetry": 0.14, "isotope": "17O", "quadrupole_coupling_size_MHz": 0.764, "highest_NQR_line_MHz": 0.228}, "O6": {"Vzz_1e21_V_per_m2": 1.5, "asymmetry": 0.08, "isotope": "17O", "quadrupole_coupling_size_MHz": 0.93, "highest_NQR_line_MHz": 0.279}}}, "ground_state": {"method": "r²SCAN+U", "program": "dft", "energy_above_hull_meV_per_atom": 0, "magnetic_order": "antiferromagnetic"}, "notes_on_the_results": {"notes": ["By Löwdin's projections, Nb1's d orbitals hold 3.14 electrons, and dxy + dx²−y² − (dxz + dyz)/2 − dz² is −0.03, with z along the axis of Vzz; Nb2's d orbitals hold 3.14 electrons, and dxy + dx²−y² − (dxz + dyz)/2 − dz² is −0.03, with z along the axis of Vzz. These counts move charge from anions to cations, so they compare only between sites with like neighbours, and to about 0.03 electron. A positive imbalance makes Vzz more positive, but uneven p orbitals, which aren't counted, often outweigh it.", "Where the asymmetry is near 1, Vzz's sign and axis say little.", "The remaining notes are on the crystal's structure and ground state.", "The crystal's relaxation began in space group P2_1/c with 20 atoms in the primitive cell, and didn't keep that symmetry.", "The electrons with a U may settle in several states, and this is the lowest that a search found in this cell."]}, "run_times": {"this_property": ["r²SCAN+U single point with electric field gradients (40 atoms, 96 k-points, spin-polarised): 73 s on 16 vCPUs (AMD EPYC).", "r²SCAN+U single point (40 atoms, 96 k-points, spin-polarised): 85 s on 16 vCPUs (AMD EPYC).", "Together these used 42 vCPU-minutes."]}}